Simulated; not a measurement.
{"subject": "A step of wet etching: the Si–C bond of Si(OH)₃–CH₂SiH₃, attacked in water by OH⁻, with 2 further water molecules", "context": "The cluster is a free molecule that stands for one site of SiC or SiCO, with no lattice to hold it. The etchant is met in TMAH, KOH and ammonia baths. Clusters and etchants are crossed systematically, so this needn't be a workable etch, and one step's rate isn't a film's etch rate.", "cluster_smiles": "O[Si:1](O)(O)[CH2:2][SiH3]", "etchant_smiles": "[OH-:3]", "numbered_atoms": "1 is the centre, 2 leaves it, and 3 or an atom like it attacks. Protons on N, O, S and halogens are free to move, so the names are of the starting forms.", "total_charge": -1, "method": {"search": "A learned potential (OrbMol-v2), with a correction for the solvent that we fitted to DFT, searched at random for the complexes, intermediates and saddles, with protons passing directly or by way of the other molecules. It kept only paths on which the named etchant breaks the named bond, though a water may bind the centre too, and which leave the cluster's other bonds whole. So an attack by another of the molecules, on another bond or on a capping group may be faster. Most of that search ran on a quicker network that we taught to copy the potential, which then refined the lowest. All structures are closed shells, so no path by way of radicals, or of the solid's own electrons and holes, was searched.", "structures_and_vibrations": "B3LYP-D4 in PySCF, in a C-PCM continuum of water with SMD's radii (but at least 2 Å for metals), then converged the lowest candidates, followed each saddle downhill to both its ends by relaxations in short steps, and gave the vibrations, by differences of its forces. Its basis is def2-SVP on H to F, and def2-TZVP on heavier atoms without the main groups' f functions, with diffuse functions on N, chalcogens and halogens. Every structure, vibration and energy here is from DFT or beyond. ", "energies": "Final energies are single points by PySCF, in the def2-TZVPD basis with density fitting, in SMD's continuum of water at 25 °C, with SMD18's radii for Br and I and at least 2 Å for each metal. Elements past Kr have def2's scalar-relativistic core potentials, and there is no other relativity, no spin–orbit coupling and no counterpoise correction. The second continuum is C-PCM, with 1.2 times the van der Waals radii (1.32 Å for H, and at least 2.4 Å for metals) and no surface tensions. The values in a vacuum are on the same structures. There most ions with two or more negative charges don't bind their last electrons, which only the basis holds in. CCSD(T) is a composite estimate of its basis limit in a vacuum, with ωB97M-V's solvation energy added: Hartree–Fock in quadruple zeta, MP2's correlation extrapolated from triple and quadruple zeta (both by PySCF), and Psi4's DLPNO-CCSD(T) less its local MP2 in triple zeta, with its normal cut-offs, but for a tight one on pairs and looser ones on triples. The bases are jun-cc-pV(n+d)Z for H, B to F and Al to Cl, cc-pwCVnZ for the d block, and aug-cc-pwCVnZ less its highest diffuse shell for the heavier p block, with core potentials from Cu on. The d block's outer cores and the heavier p block's d shells are correlated, and other cores are frozen. On 14 small reactions of ours, the local approximation was 0.014 eV (0.6% of their mean size) from canonical CCSD(T) on average, and at most 0.04 eV (3%), and bound every complex a little too weakly.", "charges_and_bond_orders": "Charges, Wiberg's bond orders (both in intrinsic atomic orbitals) and frontier levels are ωB97M-V's in SMD. Atoms are numbered by their lines in that point's own structure, and angles are in degrees.", "free_energies": "A free energy adds to each method's energy the zero-point and thermal terms of a rigid rotor and harmonic oscillator, with Grimme's free-rotor entropy for soft modes, at 1 mol/L. Each state is the lowest arrangement that was found for it, with no symmetry number or entropy of conformers, so values are for one bond. Changes of conformer and of hydrogen bonds, the moves of protons away from an intermediate's centre or within the reactants' and products' complexes, and a metal's uptake of water are all taken to be fast.", "barriers_and_rates": "The barrier is the largest rise in free energy along the path, from the separate reactants, their complex, or any intermediate that is reached before that rise's top. B3LYP-D4, with estimated thermal terms, judges which minima off the path are so reached. But where such a minimum seemed deep enough to raise the barrier, and its way in lay within about 30 kJ/mol of that top, ωB97M-V at 25 °C settles it for all methods. Every method's barrier is along the path that is lowest by ωB97M-V, which needn't be its own lowest. Rates are Eyring's, with no tunnelling or recrossing. The continuum is that of pure water at 25 °C at every temperature, which is a rough stand-in for a hot or concentrated bath, and its own entropy is counted in the energy. Bringing molecules together costs a gas's entropy here, so a barrier from the separate reactants probably grows too fast with temperature, by roughly 15 kJ/mol in 100 K, and these rates give no reliable activation energy."}, "known_errors": "These calculations missed their check against measurements, in every method. On 31 measured rates of molecules in water, ωB97M-V's barriers are 13 kJ/mol (17%) off on average, which is over a hundredfold in rate. It orders 49 of 53 clearly different pairs of molecules' rates rightly, but its differences are about as far off as the measured ones are large. Against 19 etch rates of Si, Ge and their compounds, each taken as one site's barrier, it's 27 kJ/mol (30%) off, and orders only 16 of 21 clear pairs rightly, so it doesn't predict selectivities. Its 22 activation energies are 30 kJ/mol (51%) too low on average. No molecule tested an oxidation, fluoride's attack on Si, or any bond of Si or Ge but Si–O, and nothing tested HfO₂, ZrO₂, a low-k film or any III–V compound but AlN. Water's own path also runs in such a bath, so a barrier above water's doesn't mean that this etchant slows the step. In our own tests, three new searches in place of the one, with an earlier and less thorough way of following them up, moved 102 barriers by 4 kJ/mol (6%) on average, 13 of them by over 10, and by at most 26. Converging and vibrating the structures again in a triple-zeta basis on every atom moved 21 smaller cases' barriers by 1.2 kJ/mol (1.4%) on average, and by at most 4. The forces leave out the grid's response. Adding it, on a finer grid, moved 34 structures' free energies by 0.3 kJ/mol on average (0.4% of a typical barrier), and by at most 3.", "separate_reactants": {"about": "The zero of every level is the cluster alone at 1 mol/L, and the etchant together with its waters at 1 mol/L, each in the continuum.", "cluster": {"centre": "Si2", "centre's_charge": 1.86, "centre's_neighbours": [{"atoms": "Si2–C5", "group": "CH₂(Si), which leaves", "length_ang": 1.842, "bond_order": 0.78, "charge": -1.14}, {"atoms": "Si2–O1", "group": "OH", "length_ang": 1.65, "bond_order": 0.75, "charge": -0.92, "hydrogen_bonds_accepted": 0, "angle_from_the_leaving_atom": 107}, {"atoms": "Si2–O3", "group": "OH", "length_ang": 1.645, "bond_order": 0.75, "charge": -0.92, "hydrogen_bonds_accepted": 0, "angle_from_the_leaving_atom": 108}, {"atoms": "Si2–O4", "group": "OH", "length_ang": 1.652, "bond_order": 0.75, "charge": -0.91, "hydrogen_bonds_accepted": 0, "angle_from_the_leaving_atom": 115}], "highest_filled_eV": -10.857, "lowest_empty_eV": 0.716}, "etchant_with_its_waters": {"molecules": "OH⁻ + 2 H₂O", "highest_filled_eV": -9.597}}, "mechanism": "associative: the centre takes a new group, and the bond breaks afterwards", "lowest_path_found": [{"point": "the reactants' complex", "molecules": "Si₂CH₇O₃⁻ + 3 H₂O", "free_energy_at_25_C_kJ_per_mol": {"ωB97M-V": -17.2, "PBE0-D3(BJ)": -19.4, "r²SCAN-D4": -21.6, "LC-ωPBE-D3(BJ)": -13.8, "CCSD(T)": -18.2, "ωB97M-V in C-PCM": -20.9}, "energy_without_thermal_terms_by_ωB97M-V_kJ_per_mol": -81.7, "centre": "Si2", "centre's_charge": 1.79, "centre's_neighbours": [{"atoms": "Si2–C5", "group": "CH₂(Si), which leaves", "length_ang": 1.871, "bond_order": 0.71, "charge": -1.15}, {"atoms": "Si2–O1", "group": "OH", "length_ang": 1.667, "bond_order": 0.71, "charge": -0.96, "hydrogen_bonds_accepted": 0, "angle_from_the_leaving_atom": 109}, {"atoms": "Si2–O3", "group": "O", "length_ang": 1.596, "bond_order": 0.95, "charge": -1.09, "hydrogen_bonds_accepted": 2, "angle_from_the_leaving_atom": 113}, {"atoms": "Si2–O4", "group": "OH", "length_ang": 1.674, "bond_order": 0.7, "charge": -0.93, "hydrogen_bonds_accepted": 0, "angle_from_the_leaving_atom": 104}]}, {"point": "saddle 1", "what": "Between the two ends of its descents, Si2–O7 forms.", "unstable_mode_per_cm": "180i", "that_mode_mostly_changes": ["Si2–O7"], "free_energy_at_25_C_kJ_per_mol": {"ωB97M-V": 39.1, "PBE0-D3(BJ)": 42.4, "r²SCAN-D4": 34.9, "LC-ωPBE-D3(BJ)": 45.7, "CCSD(T)": 42.4, "ωB97M-V in C-PCM": 28.0}, "energy_without_thermal_terms_by_ωB97M-V_kJ_per_mol": -29.6, "centre": "Si2", "centre's_charge": 1.79, "centre's_neighbours": [{"atoms": "Si2–C5", "group": "CH₂(Si), which leaves", "length_ang": 1.871, "bond_order": 0.74, "charge": -1.12}, {"atoms": "Si2–O1", "group": "OH", "length_ang": 1.706, "bond_order": 0.64, "charge": -0.95, "hydrogen_bonds_accepted": 0, "angle_from_the_leaving_atom": 97}, {"atoms": "Si2–O3", "group": "OH", "length_ang": 1.662, "bond_order": 0.74, "charge": -0.92, "hydrogen_bonds_accepted": 0, "angle_from_the_leaving_atom": 120}, {"atoms": "Si2–O4", "group": "OH", "length_ang": 1.666, "bond_order": 0.72, "charge": -0.93, "hydrogen_bonds_accepted": 0, "angle_from_the_leaving_atom": 119}, {"atoms": "Si2–O7", "group": "OH", "length_ang": 2.353, "bond_order": 0.22, "charge": -0.9, "hydrogen_bonds_accepted": 2, "angle_from_the_leaving_atom": 84}]}, {"point": "intermediate 1", "what": "an adduct", "molecules": "Si₂CH₉O₄⁻ + 2 H₂O", "free_energy_at_25_C_kJ_per_mol": {"ωB97M-V": 18.6, "PBE0-D3(BJ)": 25.6, "r²SCAN-D4": 20.4, "LC-ωPBE-D3(BJ)": 25.5, "CCSD(T)": 17.9, "ωB97M-V in C-PCM": 11.2}, "energy_without_thermal_terms_by_ωB97M-V_kJ_per_mol": -57.0, "centre": "Si2", "centre's_charge": 1.77, "centre's_neighbours": [{"atoms": "Si2–C5", "group": "CH₂(Si), which leaves", "length_ang": 1.896, "bond_order": 0.71, "charge": -1.11}, {"atoms": "Si2–O1", "group": "OH", "length_ang": 1.716, "bond_order": 0.65, "charge": -0.89, "hydrogen_bonds_accepted": 1, "angle_from_the_leaving_atom": 119}, {"atoms": "Si2–O3", "group": "OH", "length_ang": 1.803, "bond_order": 0.54, "charge": -0.98, "hydrogen_bonds_accepted": 0, "angle_from_the_leaving_atom": 94}, {"atoms": "Si2–O4", "group": "OH", "length_ang": 1.705, "bond_order": 0.67, "charge": -0.93, "hydrogen_bonds_accepted": 0, "angle_from_the_leaving_atom": 123}, {"atoms": "Si2–O7", "group": "OH", "length_ang": 1.793, "bond_order": 0.52, "charge": -0.91, "hydrogen_bonds_accepted": 1, "angle_from_the_leaving_atom": 90}]}, {"point": "saddle 2", "what": "Between the two ends of its descents, Si2–C5 breaks and H20 moves from O7 to C5.", "unstable_mode_per_cm": "189i", "that_mode_mostly_changes": ["Si2–C5", "C5–H20"], "free_energy_at_25_C_kJ_per_mol": {"ωB97M-V": 78.6, "PBE0-D3(BJ)": 82.2, "r²SCAN-D4": 75.9, "LC-ωPBE-D3(BJ)": 96.0, "CCSD(T)": 79.1, "ωB97M-V in C-PCM": 65.5}, "energy_without_thermal_terms_by_ωB97M-V_kJ_per_mol": 17.1, "centre": "Si2", "centre's_charge": 1.89, "centre's_neighbours": [{"atoms": "Si2–C5", "group": "CH₂(Si), which leaves", "length_ang": 2.812, "bond_order": 0.17, "charge": -1.25}, {"atoms": "Si2–O1", "group": "OH", "length_ang": 1.658, "bond_order": 0.72, "charge": -0.92, "hydrogen_bonds_accepted": 0, "angle_from_the_leaving_atom": 81}, {"atoms": "Si2–O3", "group": "OH", "length_ang": 1.653, "bond_order": 0.73, "charge": -0.92, "hydrogen_bonds_accepted": 0, "angle_from_the_leaving_atom": 78}, {"atoms": "Si2–O4", "group": "OH", "length_ang": 1.652, "bond_order": 0.72, "charge": -0.95, "hydrogen_bonds_accepted": 0, "angle_from_the_leaving_atom": 177}, {"atoms": "Si2–O7", "group": "OH", "length_ang": 1.67, "bond_order": 0.68, "charge": -0.89, "hydrogen_bonds_accepted": 1, "angle_from_the_leaving_atom": 77}], "other_changing_bonds": [{"atoms": "C5–H20", "length_ang": 2.204, "bond_order": 0.04}]}, {"point": "the products' complex", "molecules": "SiH₃O₄⁻ + SiCH₆ + 2 H₂O", "free_energy_at_25_C_kJ_per_mol": {"ωB97M-V": -92.1, "PBE0-D3(BJ)": -85.4, "r²SCAN-D4": -96.5, "LC-ωPBE-D3(BJ)": -83.1, "CCSD(T)": -92.7, "ωB97M-V in C-PCM": -94.3}, "energy_without_thermal_terms_by_ωB97M-V_kJ_per_mol": -153.9, "centre": "Si2", "centre's_charge": 1.86, "centre's_neighbours": [{"atoms": "Si2–C5", "group": "CH₃(Si), which leaves", "length_ang": 4.332, "bond_order": 0, "charge": -0.88}, {"atoms": "Si2–O1", "group": "OH", "length_ang": 1.655, "bond_order": 0.71, "charge": -0.96, "hydrogen_bonds_accepted": 0}, {"atoms": "Si2–O3", "group": "OH", "length_ang": 1.671, "bond_order": 0.68, "charge": -0.94, "hydrogen_bonds_accepted": 0}, {"atoms": "Si2–O4", "group": "O", "length_ang": 1.579, "bond_order": 1.02, "charge": -1.15, "hydrogen_bonds_accepted": 1}, {"atoms": "Si2–O7", "group": "OH", "length_ang": 1.67, "bond_order": 0.68, "charge": -0.94, "hydrogen_bonds_accepted": 0}]}], "barrier": {"at_25_C_kJ_per_mol": {"ωB97M-V": 95.8, "PBE0-D3(BJ)": 101.6, "r²SCAN-D4": 97.5, "LC-ωPBE-D3(BJ)": 109.7, "CCSD(T)": 97.3, "ωB97M-V in C-PCM": 86.4}, "range_over_the_methods_kJ_per_mol": 23.3, "that_range_as_percent_of_ωB97M-V's_barrier": 24, "by_ωB97M-V_it_runs": "from the reactants' complex to saddle 2", "its_parts_by_ωB97M-V_kJ_per_mol": {"energy_in_a_vacuum": 65.9, "the_continuum": 32.9, "zero_point_energy": -4.1, "thermal_enthalpy": -1.3, "minus_T_times_entropy": 2.3}, "the_same_rise_by_the_structures'_B3LYP-D4_kJ_per_mol": 124.4}, "rates": [{"celsius": 25, "barrier_by_ωB97M-V_kJ_per_mol": 95.8, "log10_of_the_rate_per_second_with_1_mol_per_L_of_etchant": {"ωB97M-V": -4.0, "PBE0-D3(BJ)": -5.0, "r²SCAN-D4": -4.3, "LC-ωPBE-D3(BJ)": -6.4, "CCSD(T)": -4.3, "ωB97M-V in C-PCM": -2.3}, "log10_of_the_dilute_rate_constant_from_the_separate_reactants_by_ωB97M-V_L_per_mol_s": -1.0}, {"celsius": 80, "barrier_by_ωB97M-V_kJ_per_mol": 96.1, "log10_of_the_rate_per_second_with_1_mol_per_L_of_etchant": {"ωB97M-V": -1.4, "PBE0-D3(BJ)": -2.2, "r²SCAN-D4": -1.6, "LC-ωPBE-D3(BJ)": -3.4, "CCSD(T)": -1.6, "ωB97M-V in C-PCM": 0.0}}], "net_reaction": {"about": "That bond's reaction with the neutral reagent, between separate molecules in the continuum with no explicit water, each at 1 mol/L but for water, which is pure. Against eight measured equilibria, ωB97M-V's net reactions are 28 kJ/mol (109%) too favourable for the four in which HF replaces a borate's OH, and 6 (47%) off on average for the rest.", "smiles": "O + O[Si](O)(O)C[SiH3] >> C[SiH3] + O[Si](O)(O)O", "free_energy_at_25_C_kJ_per_mol": {"ωB97M-V": -95.7, "PBE0-D3(BJ)": -90.2, "r²SCAN-D4": -100.4, "LC-ωPBE-D3(BJ)": -89.5, "CCSD(T)": -96.1, "ωB97M-V in C-PCM": -101.7}, "energy_without_thermal_terms_by_ωB97M-V_kJ_per_mol": -82.9}, "starts_in_the_search": 8544, "series": ["Si–CH₂SiH₃, with OH or F on the centre, in which what changes is the number of F groups on the centre", "Si(OH)₃ bound to a bridging C, in which what changes is the group that leaves", "Si(OH)–CH₂SiH₃, with OH or CH₂SiH₃ on the centre, in which what changes is the number of CH₂SiH₃ groups on the centre", "Si(OH)₃ bound to SiH₃ through a bridge, in which what changes is the bridge", "Si(OH)₃–CH₂SiH₃ with each etchant"], "structures_ang": {"the separate cluster": ["O -1.089 -1.054 -1.231", "Si 0.405 -0.538 -0.759", "O 1.176 -1.625 0.206", "O 1.382 -0.367 -2.080", "C 0.154 1.007 0.211", "Si -0.851 0.900 1.792", "H -1.162 -1.797 -1.848", "H 1.518 -2.446 -0.178", "H 1.048 0.132 -2.840", "H -0.332 1.747 -0.449", "H 1.149 1.413 0.467", "H -0.219 -0.029 2.763", "H -0.950 2.239 2.430", "H -2.228 0.418 1.516"], "the reactants' complex": ["O 1.053 1.055 1.662", "Si -0.496 0.883 1.069", "O -0.621 1.361 -0.448", "O -1.432 1.773 2.135", "C -1.064 -0.879 1.335", "Si -0.234 -2.188 0.292", "O 1.310 0.905 -2.119", "O 3.027 0.274 -0.121", "O -2.526 0.333 -1.948", "H 1.785 0.773 1.063", "H 0.543 1.113 -1.482", "H -1.320 2.735 2.101", "H -2.148 -0.933 1.130", "H -0.926 -1.149 2.398", "H -0.722 -3.551 0.641", "H -0.502 -1.979 -1.156", "H 1.242 -2.186 0.482", "H 1.524 1.744 -2.551", "H 2.479 0.474 -0.927", "H 3.073 -0.694 -0.086", "H -1.802 0.714 -1.358", "H -2.245 -0.579 -2.113"], "saddle 1": ["O 2.393 -1.361 0.754", "Si 0.970 -0.445 0.540", "O 0.899 0.209 2.067", "O 1.558 0.556 -0.655", "C -0.144 -1.873 0.073", "Si -0.292 -2.161 -1.767", "O -0.977 0.835 0.212", "O -1.346 1.956 2.476", "O -0.367 2.448 -1.668", "H 3.189 -0.835 0.917", "H 0.164 0.822 2.266", "H 0.958 1.237 -1.015", "H -1.157 -1.754 0.486", "H 0.281 -2.794 0.511", "H -0.914 -1.002 -2.460", "H 1.041 -2.397 -2.383", "H -1.133 -3.355 -2.059", "H -1.725 0.267 -0.016", "H -1.097 2.888 2.391", "H -1.304 1.575 1.524", "H -0.736 1.858 -0.915", "H -0.260 3.327 -1.277"], "intermediate 1": ["O 0.531 -0.299 2.017", "Si -0.662 -0.221 0.785", "O -1.326 -1.827 1.264", "O -2.182 0.444 1.176", "C -0.216 -0.797 -0.965", "Si -1.613 -0.599 -2.181", "O -0.102 1.434 0.380", "O 2.228 1.969 -0.766", "O 3.137 0.086 1.140", "H 0.451 -1.116 2.531", "H -0.785 -2.570 0.966", "H -2.795 -0.238 1.484", "H 0.066 -1.863 -0.969", "H 0.640 -0.226 -1.359", "H -2.021 0.825 -2.327", "H -2.819 -1.367 -1.767", "H -1.243 -1.083 -3.542", "H 2.231 -0.078 1.493", "H 1.332 1.805 -0.345", "H 2.450 2.885 -0.542", "H 2.980 0.762 0.445", "H -0.283 2.076 1.081"], "saddle 2": ["O -0.766 -0.540 1.426", "Si 0.786 -0.052 1.108", "O 2.013 -1.018 1.647", "O 0.977 1.219 2.146", "C 0.626 -2.236 -0.656", "Si -0.738 -2.281 -1.851", "O 0.998 0.654 -0.390", "O -0.871 3.234 1.758", "O -0.715 2.743 -0.940", "H -1.023 -1.264 0.832", "H 2.053 -1.824 1.106", "H 0.329 1.958 2.064", "H 0.536 -3.053 0.086", "H 1.611 -2.332 -1.152", "H -0.651 -1.148 -2.830", "H -0.971 -3.480 -2.742", "H -2.061 -2.113 -1.162", "H -1.530 2.366 -1.306", "H -0.518 4.118 1.940", "H 0.910 -0.083 -1.028", "H -0.107 1.973 -0.828", "H -0.889 3.161 0.772"], "the products' complex": ["O 0.867 1.032 -1.471", "Si -0.657 1.610 -1.190", "O -1.112 2.248 -2.667", "O -1.678 0.570 -0.583", "C 1.442 -0.910 1.638", "Si 0.242 0.023 2.723", "O -0.441 2.975 -0.252", "O -1.308 -1.970 -0.672", "O 0.965 -1.652 -2.102", "H 0.932 0.084 -1.740", "H -2.033 2.539 -2.733", "H -1.462 -0.958 -0.608", "H 2.459 -0.499 1.744", "H 1.469 -1.975 1.918", "H 0.658 -0.040 4.151", "H -1.130 -0.542 2.628", "H 0.175 1.460 2.344", "H -0.330 2.811 0.696", "H -1.101 -2.257 0.229", "H 1.145 -0.833 0.583", "H 0.134 -1.880 -1.604", "H 0.763 -1.836 -3.032"]}, "run_times": ["search by a learned potential (OrbMol-v2) plus a model of solvation, 3 runs (8 to 22 atoms): 36 to 1,269 s each on 16 vCPUs (AMD EPYC, Intel Xeon).", "convergence of saddles, with the descents to their ends, by B3LYP-D4 in C-PCM water, in PySCF, 2 runs (22 atoms): 403 to 470 s each on 8 vCPUs (AMD EPYC, Intel Xeon).", "relaxation of the lowest candidates by B3LYP-D4 in C-PCM water, in PySCF, 3 runs (22 atoms): 237 to 384 s each on 8 vCPUs (AMD EPYC, Intel Xeon).", "vibrations by B3LYP-D4 in C-PCM water, in PySCF, 5 runs (22 atoms): 350 to 547 s each on 16 vCPUs (AMD EPYC, Intel Xeon).", "relaxation of the lowest candidates by B3LYP-D4 in C-PCM water, in PySCF, 5 runs (3 to 14 atoms): 17 to 429 s each on 4 vCPUs (AMD EPYC, Intel Xeon).", "vibrations by B3LYP-D4 in C-PCM water, in PySCF, 5 runs (3 to 14 atoms): 7 to 440 s each on 4 vCPUs (AMD EPYC, Intel Xeon).", "search by a learned potential (OrbMol-v2) plus a model of solvation, 3 runs (3 to 9 atoms): 10 to 208 s each on 4 vCPUs (AMD EPYC, Intel Xeon).", "def2-TZVPD single points in PySCF, in four functionals in SMD water, and in ωB97M-V also in C-PCM and a vacuum, 10 runs (3 to 22 atoms): 18 to 791 s each on 4 vCPUs (AMD EPYC, Intel Xeon)."]}